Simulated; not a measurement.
{"formula": "Rb2AgCuCl6", "space_group": "I4/mmm", "property": "relaxed structure and formation energy", "method": {"name": "r²SCAN+U+rVV10 (U = 3 eV on Cu)", "program": "dft", "known_error": "On oxides, oxysalts and halides of mono- and divalent Cu in our tests, each left out of the fit of its elements' energies, it missed measured formation enthalpies by 0.02 eV per atom on average. Its competing phases and elements may have used any of our builds. Put on one zero, their energies agreed within 0.13 meV per atom in nine of ten, but about one magnetic run in fifty ended in another state."}, "notes": ["A learned potential took the relaxation's first steps, and DFT finished it. No distortion of lower symmetry was looked for, except any that an order of spins or orbitals brings, so the crystal may be unstable against one.", "The hull is built from a list of measured and predicted phases of these elements, in the same method. Most of those were relaxed by a learned potential and then loosely by DFT, which in a few left the potential's cell as it was.", "The energies of the metals with a U, and of O₂, F₂ and Cl₂, each have a shift that is fitted to measured formation enthalpies.", "The states at the Fermi level are averaged over about 0.1 eV.", "A label such as Cl1 counts that element's sites, in the structure's order.", "The formation energy is relative to bcc Rb, fcc Ag, Cu's fitted energy and Cl₂'s fitted energy.", "Our list of phases has no other structure of this formula, so none was compared.", "r²SCAN+U+rVV10 can choose the wrong magnetic order, or give one to a crystal that really has none."], "caution": "Some of these results are doubtful; see the notes after them.", "values": {"formation_energy_eV_per_atom": -1.333, "energy_above_hull_meV_per_atom": 9, "band_gap_eV": 0.0, "states_at_fermi_level_per_eV_per_atom": 0.17, "unenhanced_sommerfeld_coefficient_mJ_per_K2_per_mol_of_atoms": 0.39, "density_g_per_cm3": 3.75, "volume_Å3_per_atom": 24.6, "magnetic_order": "antiferromagnetic", "kind_of_order_is_decided_in_this_method": true, "net_moment_μB_per_formula_unit": 0.0, "dimensions_of_bonding": 3, "is_polar": false, "nearest_neighbours_Å": {"Cu–Cl": 2.29, "Ag–Cl": 2.42, "Rb–Cl": 3.48}, "neighbours": {"Rb": "12 Cl (4 at 3.48 and 8 at 3.54 Å) [RbCl₁₂ cuboctahedron]", "Ag": "6 Cl (2 at 2.42 and 4 at 2.63 Å) [AgCl₆ octahedron]", "Cu": "6 Cl (4 at 2.29 and 2 at 2.66 Å) [CuCl₆ octahedron, uneven bonds]", "Cl1": "1 Ag at 2.42 Å, 1 Cu at 2.66 Å (Ag–Cl–Cu 180°) and 4 Rb at 3.48 Å", "Cl2": "1 Cu at 2.29 Å, 1 Ag at 2.63 Å (Cu–Cl–Ag 180°) and 4 Rb at 3.54 Å"}, "lowest_mixture_of_other_formulas": [{"formula": "RbAgCl3", "space_group": "Pm-3m", "share_of_atoms": 0.5, "formation_energy_eV_per_atom": -1.298, "structure_is_from": "the Materials Project"}, {"formula": "RbCuCl3", "space_group": "Pbcn", "share_of_atoms": 0.5, "formation_energy_eV_per_atom": -1.384, "structure_is_from": "the Materials Project"}], "energy_above_that_mixture_meV_per_atom": 9}, "structure": {"cell": {"a": 6.956, "c": 10.167}, "sites": [["Rb", "4d", 0, 0.5, 0.25], ["Ag", "2a", 0, 0, 0], ["Cu", "2b", 0, 0, 0.5], ["Cl", "4e", 0, 0, 0.2382], ["Cl", "8h", 0.2671, 0.2671, 0]], "relaxed_in": "r²SCAN+U+rVV10 (U = 3 eV on Cu)", "before_relaxation": {"source": "a calculated one from the Alexandria database", "space_group": "I4/mmm", "cell": {"a": 7.092, "c": 10.84}, "sites": [["Rb", "4d", 0, 0.5, 0.25], ["Ag", "2a", 0, 0, 0], ["Cu", "2b", 0, 0, 0.5], ["Cl", "4e", 0, 0, 0.2236], ["Cl", "8h", 0.2756, 0.2756, 0]]}}, "notes_on_the_results": {"notes": ["Through its 6 Cl, Ag shares corners with 6 Cu. Through its 6 Cl, Cu shares corners with 6 Ag. That count leaves out Rb.", "In its magnetic order, a distortion strains the crystal by up to 1.2% and shifts atoms by up to 0.06 Å, which is averaged out in the structure that is given. Before that averaging, Cu has 6 Cl (2 at 2.26, 2 at 2.32 and 2 at 2.66 Å).", "Occupations of the d shells' natural orbitals, out of 1 for each spin, with U = 3 eV on Cu: Cu, majority 1.00 × 3, 0.98, 0.93 and minority 1.00 × 3, 0.96, 0.66.", "The electrons with a U may settle in several states, and this is the lowest that a search found in this cell.", "It has no gap, as the valence and conduction bands overlap, by at least 0.53 eV.", "The crystal comes out as a metal with its U, which suits insulators: a U favours moments, and an order of charges or orbitals that would open a gap can be missed."]}, "run_times": {"relaxation_and_ground_state": ["The learned potential PET-MAD, first guess at the structure, which DFT may not use (10 atoms): 8 s on 4 vCPUs (Intel Xeon).", "r²SCAN+U+rVV10 single point, 10 runs: from 10 s (10 atoms, 5×5×5 k-mesh, spin-polarised, light settings) to 29 s (20 atoms, 16 k-points, spin-polarised, light settings) on 4 vCPUs, summing to 2.6 min.", "r²SCAN+U+rVV10 single point, 8 runs (spin-polarised): from 11 s (20 atoms, 64 k-points, light settings) to 46 s (20 atoms, 216 k-points) on 16 vCPUs, summing to 2.6 min.", "r²SCAN+U+rVV10 search for the lowest filling of the orbitals, 3 runs (spin-polarised, light settings): from 27 s (10 atoms, 2×2×2 k-mesh) to 1.7 min (20 atoms, 8 k-points) on 4 vCPUs (Intel Xeon), summing to 2.7 min.", "r²SCAN+U+rVV10 relaxation, 5 runs (spin-polarised): from 12 s (10 atoms, 144 k-points, 7 steps) to 91 s (20 atoms, 216 k-points, 7 steps) on 16 vCPUs, summing to 3.0 min.", "r²SCAN+U+rVV10 single point with band energies, 3 runs (20 atoms, 216 k-points, spin-polarised): from 31 s (bands at 17 k-points) to 83 s (bands at 109 k-points) on 16 vCPUs (Intel Xeon), summing to 2.8 min.", "Together these used 2.6 vCPU-hours."]}}